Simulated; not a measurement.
{"formula": "Y4AsSe3", "space_group": "I4/mmm", "property": "relaxed structure and formation energy", "method": {"name": "r²SCAN", "program": "dft", "known_error": "On compounds other than oxides and halides in our tests, it missed measured formation enthalpies by 0.06 eV per atom and volumes by 1.6% on average. Its competing phases and elements may have used one too. Put on one zero, their energies agreed within 0.13 meV per atom in nine of ten, but about one magnetic run in fifty ended in another state."}, "notes": ["A learned potential took the relaxation's first steps, and DFT finished it. No distortion of lower symmetry was looked for, except any that an order of spins or orbitals brings, so the crystal may be unstable against one.", "The hull is built from a list of measured and predicted phases of these elements, in the same method. Most of those were relaxed by a learned potential and then loosely by DFT, which in a few left the potential's cell as it was.", "In our tests the cohesive energies of 22 transition metals missed by 0.4 eV per atom on average, and a compound carries its elements' errors in proportion.", "The states at the Fermi level are averaged over about 0.1 eV.", "A label such as Y1 counts that element's sites, in the structure's order.", "The formation energy is relative to hcp Y (ferromagnetic in r²SCAN, unlike the real metal; the moments lower that metal by about 40 meV per Y atom), black As (not its usual form) and trigonal Se.", "The relaxed crystal is itself among the listed phases, one from the Materials Project."], "structure": {"cell": {"a": 5.771, "c": 11.581}, "sites": [["Y", "4c", 0, 0.5, 0], ["Y", "4e", 0, 0, 0.2417], ["As", "2a", 0, 0, 0], ["Se", "2b", 0, 0, 0.5], ["Se", "4d", 0, 0.5, 0.25]], "relaxed_in": "r²SCAN", "before_relaxation": {"source": "a calculated one from the Materials Project", "space_group": "I4/mmm", "cell": {"a": 5.772, "c": 11.581}, "sites": [["Y", "4c", 0, 0.5, 0], ["Y", "4e", 0, 0, 0.2419], ["As", "2a", 0, 0, 0], ["Se", "2b", 0, 0, 0.5], ["Se", "4d", 0, 0.5, 0.25]]}}, "values": {"formation_energy_eV_per_atom": -2.003, "energy_above_hull_meV_per_atom": 2, "cohesive_energy_eV_per_atom": 5.37, "band_gap_eV": 0.0, "states_at_fermi_level_per_eV_per_atom": 0.4, "unenhanced_sommerfeld_coefficient_mJ_per_K2_per_mol_of_atoms": 0.95, "density_g_per_cm3": 5.75, "volume_Å3_per_atom": 24.11, "magnetic_order": "none", "dimensions_of_bonding": 3, "is_polar": false, "nearest_neighbours_Å": {"Y–As": 2.8, "Y–Se": 2.89}, "neighbours": {"Y1": "2 As at 2.89 Å and 4 Se (2 at 2.89 and 2 at 2.90 Å) [YAs₂Se₄ octahedron]", "Y2": "1 As at 2.80 Å and 5 Se (4 at 2.89 and 1 at 2.99 Å) [YAsSe₅ octahedron]", "As": "6 Y (2 at 2.80 and 4 at 2.89 Å)", "Se1": "6 Y (4 at 2.89 and 2 at 2.99 Å)", "Se2": "6 Y (4 at 2.89 and 2 at 2.90 Å)"}, "lowest_mixture_of_other_formulas": [{"formula": "Y3AsSe2", "space_group": "Immm", "share_of_atoms": 0.5, "formation_energy_eV_per_atom": -2.0, "structure_is_from": "Alexandria"}, {"formula": "Y6AsSe5", "space_group": "C2/m", "share_of_atoms": 0.5, "formation_energy_eV_per_atom": -2.009, "structure_is_from": "Alexandria"}], "energy_above_that_mixture_meV_per_atom": 2}, "notes_on_the_results": {"notes": ["Through its 2 As and 4 Se, Y1 shares edges with 12 Y, and corners with 6 Y (Y–Se/As–Y 180°). Through its 1 As and 5 Se, Y2 shares edges with 12 Y, and corners with 6 Y (Y–As/Se–Y 176 to 180°).", "Another structure of this formula, one from Alexandria in space group Cmmm, lies 2 meV per atom below the crystal, which counts as a tie, and has nearly the same volume.", "No lower state came from starting with parallel spins."]}, "run_times": {"relaxation_and_ground_state": ["r²SCAN single point, 5 runs (8 atoms): from 8 s (200 k-points, light settings) to 12 s (432 k-points) on 4 vCPUs (AMD EPYC), summing to 51 s.", "r²SCAN relaxation (8 atoms, 200 k-points, 4 steps): 15 s on 4 vCPUs (AMD EPYC).", "r²SCAN relaxation (8 atoms, 432 k-points, 5 steps): 11 s on 16 vCPUs (AMD EPYC).", "r²SCAN single point with band energies (8 atoms, 245 k-points, bands at 105 k-points): 31 s on 4 vCPUs (AMD EPYC).", "Together these used 9.4 vCPU-minutes."]}}